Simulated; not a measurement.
{"formula": "FeF2", "space_group": "C2/m", "property": "Bader charges", "method": {"name": "r²SCAN+U (U = 2.5 eV on Fe), with Bader's analysis of the density", "program": "our DFT code", "known_error": "In our tests on over 100 crystals, our DFT code's and VASP's mean charges of an element differed by 0.01 e in the median, and by about 0.3 e at most, in perchlorates, where our DFT code's match a calculation with all the electrons."}, "notes": ["A Bader charge is not an oxidation state: in a salt it's usually smaller, and in an alloy it also counts how the atoms share the space.", "Our own script averages the atoms' charges, and gives any maximum of the density on a bond between two like atoms of a non-metal or metalloid to those atoms.", "The remaining notes are on the crystal's structure and ground state.", "In our tests on five chlorides and bromides, the gap in r²SCAN with a U was up to 1.5 eV too narrow. We have tested no fluoride, whose gap may be several eV too narrow.", "r²SCAN+U can choose the wrong magnetic order, or give one to a crystal that really has none."], "caution": "The crystal's structure or ground state is in some doubt; see the notes after the results.", "structure": {"cell": {"a": 14.701, "b": 3.327, "c": 4.701, "beta": 95.23}, "sites": [["Fe", "2a", 0, 0, 0], ["Fe", "4i", 0.3405, 0, 0.4551], ["F", "4i", 0.0912, 0, 0.3408], ["F", "4i", 0.2378, 0, 0.7141], ["F", "4i", 0.4311, 0, 0.1647]], "relaxed_in": "r²SCAN+U (U = 2.5 eV on Fe)", "starting_structure": "a calculated one from the Alexandria database"}, "values": {"mean_charges_e": {"Fe": 1.6, "F": -0.8}, "mean_basin_volumes_Å3": {"Fe": 10.0, "F": 14.1}}, "ground_state": {"method": "r²SCAN+U", "program": "our DFT code", "energy_above_hull_meV_per_atom": 39, "magnetic_order": "ferrimagnetic"}, "notes_on_the_results": {"notes": ["The remaining notes are on the crystal's structure and ground state.", "The crystal lies 39 meV per atom above another structure of this formula, a measured one (COD 9007536) in space group P4_2/mnm."]}, "run_times": {"this_property": ["Our DFT code, r²SCAN+U single point with Bader charges (9 atoms, 336 k-points, spin-polarised): 27 s on 16 vCPUs (AMD EPYC)."]}}